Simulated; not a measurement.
{"material": "amorphous SiO₂/largely crystalline HfO₂ with an oxide layer of 75% Ca and 25% La", "family": "dipole layers between amorphous silica and largely crystalline hafnia", "design": {"dopant": "La", "codopant": "Ca", "share": 75}, "added_cations_1e14_per_cm2": {"Ca": 5.44, "La": 1.81}, "method": "Learned potentials made this structure. NEP89 quenched the two films, and PET-MAD relaxed them, and then, with every mass set to 25 u, melted the middle of the stack at 5000 K, held it at 3200 K for 4.5 ps, cooled it to 1400 K in 9 ps and then to 100 K, and relaxed it. r²SCAN at 500 eV (PAW, Γ point, dipole correction) then relaxed it for up to 12 steps, towards 0.12 eV/Å. Atoms tagged 0 stayed where the potentials put them, and those tagged 2 moved as one body. The undoped stacks' and crystalline oxides' values were calculated beforehand in the DFT code, with the same PAW files. A threshold shift is the vacuum step of a blank, which is the same stack with a layer of HfO₂, less this stack's.", "check_against_measurements": "This method missed its check: for six elements, differences between mean shifts were 0.32 V off, where 0.25 was allowed and predicting no change gives 0.44. That supports a large change's direction, and not its size. The other quantities are unchecked. No measured shift was compared for Ca.", "limits": "There is no silicon channel, gate metal or fixed charge, and the layer was put at the interface by hand. The potentials have no explicit long-range electrostatics. PET-MAD's energies favour large dipoles more than r²SCAN's do, so it probably exaggerates differences between layers. The slab's free faces can set its gap. The melt's height is fixed by an assumed volume for each oxide, which the added thickness mostly repeats.", "note": "This is one small glass. Its step scatters from glass to glass by 0.6 to 1.2 V, depending on the layer, so only the mean of many is a prediction. A state's shares are as the DFT code divides it among the atoms, and another division would give other shares.", "zero_of_the_shifts": "The blank only adds HfO₂ to HfO₂, which should shift nothing, yet its vacuum step lies 0.26 ± 0.05 V from that of the stack with no layer, for an unknown cause. So the zero of these shifts is unsure by about that much, and those from the blank were mostly more negative than the measured ones.", "threshold_shift_of_all_cells_V": {"mean": -0.811, "standard_error": 0.077, "cells": 128, "mean_from_the_stack_with_no_layer": -0.547}, "r2SCAN": {"vacuum_step_hafnia_less_silica_eV": -1.289, "slab_gap_eV": 4.308, "highest_filled_state_shares": {"O": 0.95, "Si": 0.02, "Hf": 0.02, "Ca": 0.01, "La": 0.0}, "lowest_empty_state_shares": {"O": 0.38, "Si": 0.0, "Hf": 0.59, "Ca": 0.01, "La": 0.02}, "threshold_shift_V": -0.71, "largest_force_left_eV_per_angstrom": 0.082, "dopants": {"Ca": {"effective_coordination_number": 4.92, "oxygen_bond_angstrom": 2.392, "share_of_its_oxygens_on_Si": 0.54, "share_of_its_oxygens_on_Hf": 0.69}, "La": {"effective_coordination_number": 4.33, "oxygen_bond_angstrom": 2.369, "share_of_its_oxygens_on_Si": 0.36, "share_of_its_oxygens_on_Hf": 0.64}}, "Si_O_Si_bridges": 40, "oxygens_on_one_Si": 16, "O_O_bonds": 0}, "HSE06_on_that_structure": {"vacuum_step_hafnia_less_silica_eV": -1.415, "slab_gap_eV": 5.374}, "structure_from_the_learned_potentials": {"cell_angstrom": [10.5, 10.5, 29.0], "elements": "O O O O Si O O Si O O O Si O O Si O O Si O O O O O O O O O O Si O Si O Si O O Si O Si O O O O Si O Si O O Si O O Si Si Si O O Si O O O O O Si Si O Si Si O Si Si Si O O O O O O O O O O O Hf Hf O Hf Hf O O O O O O O O O O O O O Hf O Hf O Hf O O O Hf O O O O Hf O O O O O Hf O Hf O Hf Hf Hf Hf Hf Hf Hf Hf O O O Hf Hf O O Hf O O O Hf O Hf Ca La O O O La O Ca O Ca Ca O O O Ca O Ca", "tags": "10111101010011110011001101001001100010001001010101010111000000010100100111211111222121211122212122222212121112221111221211211111212212222222111211111111111111111", "positions_angstrom": [[0.892, 1.731, 10.155], [8.316, 8.392, 5.56], [0.041, 9.661, 12.657], [5.026, 1.081, 12.543], [4.31, 2.289, 11.676], [1.163, 6.37, 13.258], [6.318, 6.711, 5.381], [4.815, 5.285, 11.372], [1.421, 1.264, 5.635], [2.022, 0.935, 19.464], [6.534, 1.057, 6.06], [5.37, 5.598, 6.073], [6.499, 0.283, 10.393], [10.279, 2.803, 12.327], [7.93, 10.379, 10.964], [2.802, 2.409, 12.169], [9.181, 1.003, 5.701], [1.27, 0.757, 8.932], [7.171, 10.177, 19.516], [7.987, 6.363, 16.433], [0.269, 9.429, 5.836], [5.67, 9.144, 5.868], [8.938, 1.103, 10.752], [3.122, 7.505, 9.074], [2.613, 5.385, 7.676], [8.872, 8.289, 14.308], [7.86, 4.992, 8.237], [8.038, 2.604, 7.418], [9.248, 9.701, 13.559], [3.978, 0.631, 5.836], [2.709, 4.539, 6.292], [9.189, 6.05, 10.281], [4.779, 0.646, 14.095], [3.137, 3.019, 6.589], [5.168, 0.045, 8.133], [8.206, 8.943, 8.46], [1.627, 9.798, 9.726], [0.126, 0.5, 6.218], [1.202, 4.577, 5.699], [2.591, 0.856, 8.005], [4.294, 5.271, 9.81], [9.595, 8.329, 7.881], [6.825, 8.054, 6.142], [5.301, 9.748, 14.741], [2.78, 1.459, 6.504], [4.386, 1.725, 10.127], [8.992, 4.563, 5.898], [2.564, 7.033, 12.838], [10.44, 6.802, 5.907], [9.338, 0.412, 14.698], [10.389, 5.257, 6.38], [2.822, 8.706, 10.114], [3.793, 6.082, 8.516], [1.277, 9.117, 15.732], [9.456, 3.51, 9.831], [7.378, 5.405, 15.228], [3.939, 5.173, 5.404], [8.042, 10.459, 7.894], [7.034, 8.044, 7.771], [0.086, 0.824, 7.831], [4.993, 6.322, 7.473], [9.786, 8.22, 6.266], [7.77, 4.099, 6.888], [8.282, 9.009, 10.082], [9.235, 4.966, 9.107], [5.045, 0.305, 9.717], [6.305, 4.276, 6.229], [5.329, 0.082, 6.51], [9.981, 2.358, 10.814], [7.97, 1.132, 6.783], [10.423, 5.112, 8.015], [4.157, 9.596, 10.33], [7.925, 9.877, 12.508], [2.147, 5.996, 16.386], [5.709, 7.065, 23.565], [3.278, 2.508, 16.995], [9.718, 3.54, 19.986], [8.485, 5.292, 14.037], [1.987, 6.659, 19.427], [5.411, 1.841, 14.947], [8.471, 1.813, 21.802], [1.751, 8.81, 23.191], [4.338, 0.062, 22.092], [10.386, 1.437, 17.423], [9.585, 3.563, 22.092], [0.648, 5.306, 19.443], [5.75, 5.308, 21.609], [3.486, 5.774, 12.258], [3.305, 7.58, 14.216], [7.029, 4.606, 19.109], [8.151, 7.059, 23.617], [2.899, 0.061, 23.616], [3.222, 5.312, 21.804], [5.657, 2.052, 17.964], [0.458, 7.063, 23.563], [4.319, 3.486, 19.948], [5.709, 3.561, 23.567], [0.501, 8.809, 21.606], [2.899, 3.561, 23.619], [1.751, 5.311, 23.191], [8.15, 0.06, 23.615], [7.003, 8.81, 23.192], [10.102, 5.478, 17.749], [1.752, 1.809, 23.191], [9.472, 7.002, 19.843], [0.5, 5.312, 21.605], [0.656, 3.706, 15.151], [3.311, 9.326, 15.683], [4.517, 7.942, 16.679], [3.222, 1.812, 21.803], [8.473, 8.81, 21.802], [8.471, 5.312, 21.801], [5.135, 5.161, 19.367], [6.013, 6.218, 14.841], [7.195, 7.672, 18.737], [4.826, 5.105, 17.397], [8.15, 3.563, 23.619], [5.749, 1.803, 21.609], [4.092, 6.222, 15.718], [0.499, 1.802, 21.607], [8.283, 5.958, 18.397], [9.64, 0.286, 19.98], [7.002, 1.809, 23.193], [8.884, 9.07, 19.093], [3.77, 1.422, 18.591], [5.73, 8.858, 19.558], [1.957, 4.016, 16.546], [5.199, 3.176, 16.33], [4.336, 3.562, 22.095], [0.337, 1.912, 19.324], [2.899, 7.061, 23.617], [5.75, 8.809, 21.609], [4.41, 10.343, 19.929], [9.588, 0.062, 22.09], [7.002, 5.311, 23.193], [3.222, 8.811, 21.802], [0.459, 3.563, 23.561], [4.337, 7.063, 22.092], [5.709, 0.062, 23.565], [0.458, 0.061, 23.563], [4.651, 7.11, 19.945], [10.234, 10.214, 16.487], [1.478, 3.664, 18.588], [9.588, 7.062, 22.09], [9.199, 2.902, 14.422], [8.213, 6.81, 12.116], [2.488, 8.184, 11.642], [3.156, 0.359, 14.29], [7.098, 3.904, 15.788], [2.15, 8.871, 19.347], [8.492, 9.458, 17.139], [6.87, 8.434, 15.785], [3.665, 4.237, 15.208], [0.136, 6.767, 15.331], [1.699, 4.067, 13.115], [6.107, 6.183, 11.614], [3.44, 10.273, 17.448], [5.077, 3.722, 11.768], [7.142, 2.0, 19.676], [0.217, 9.114, 18.223], [1.806, 0.335, 12.355]]}, "structure_after_r2SCAN": {"cell_angstrom": [10.5, 10.5, 29.0], "elements": "O O O O Si O O Si O O O Si O O Si O O Si O O O O O O O O O O Si O Si O Si O O Si O Si O O O O Si O Si O O Si O O Si Si Si O O Si O O O O O Si Si O Si Si O Si Si Si O O O O O O O O O O O Hf Hf O Hf Hf O O O O O O O O O O O O O Hf O Hf O Hf O O O Hf O O O O Hf O O O O O Hf O Hf O Hf Hf Hf Hf Hf Hf Hf Hf O O O Hf Hf O O Hf O O O Hf O Hf Ca La O O O La O Ca O Ca Ca O O O Ca O Ca", "tags": "10111101010011110011001101001001100010001001010101010111000000010100100111211111222121211122212122222212121112221111221211211111212212222222111211111111111111111", "positions_angstrom": [[0.872, 1.725, 10.147], [8.316, 8.392, 5.56], [-0.025, 9.741, 12.454], [4.98, 1.157, 12.368], [4.296, 2.407, 11.546], [1.091, 6.425, 13.12], [6.318, 6.711, 5.381], [4.79, 5.352, 11.335], [1.421, 1.264, 5.635], [1.824, 1.049, 19.115], [6.534, 1.057, 6.06], [5.37, 5.598, 6.073], [6.455, 0.292, 10.349], [10.266, 2.758, 12.285], [7.883, 10.408, 10.907], [2.779, 2.529, 11.996], [9.181, 1.003, 5.701], [1.27, 0.757, 8.932], [6.934, 10.275, 19.196], [7.813, 6.475, 16.195], [0.269, 9.429, 5.836], [5.67, 9.144, 5.868], [8.885, 1.123, 10.66], [3.171, 7.537, 9.049], [2.613, 5.385, 7.676], [8.901, 8.381, 14.201], [7.86, 4.992, 8.237], [8.038, 2.604, 7.418], [9.226, 9.777, 13.408], [3.978, 0.631, 5.836], [2.709, 4.539, 6.292], [9.198, 6.074, 10.251], [4.738, 0.715, 13.909], [3.137, 3.019, 6.589], [5.168, 0.045, 8.133], [8.206, 8.943, 8.46], [1.561, 9.78, 9.651], [0.126, 0.5, 6.218], [1.202, 4.577, 5.699], [2.591, 0.856, 8.005], [4.262, 5.242, 9.787], [9.595, 8.329, 7.881], [6.825, 8.054, 6.142], [5.231, 9.8, 14.509], [2.78, 1.459, 6.504], [4.429, 1.863, 9.995], [8.992, 4.563, 5.898], [2.49, 7.093, 12.724], [10.44, 6.802, 5.907], [9.296, 0.52, 14.489], [10.389, 5.257, 6.38], [2.791, 8.748, 10.052], [3.793, 6.082, 8.516], [1.222, 9.257, 15.572], [9.451, 3.519, 9.817], [7.25, 5.49, 14.999], [3.939, 5.173, 5.404], [8.042, 10.459, 7.894], [7.034, 8.044, 7.771], [0.086, 0.824, 7.831], [4.993, 6.322, 7.473], [9.786, 8.22, 6.266], [7.77, 4.099, 6.888], [8.259, 9.015, 10.076], [9.235, 4.966, 9.107], [5.005, 0.382, 9.687], [6.305, 4.276, 6.229], [5.329, 0.082, 6.51], [9.947, 2.344, 10.774], [7.97, 1.132, 6.783], [10.423, 5.112, 8.015], [4.049, 9.734, 10.314], [7.847, 9.922, 12.449], [2.06, 6.084, 16.176], [5.512, 7.201, 23.221], [3.164, 2.574, 16.712], [9.518, 3.682, 19.637], [8.4, 5.383, 13.85], [1.824, 6.774, 19.121], [5.394, 1.896, 14.754], [8.275, 1.949, 21.459], [1.555, 8.946, 22.848], [4.141, 0.197, 21.748], [10.221, 1.575, 17.09], [9.389, 3.699, 21.748], [0.49, 5.433, 19.125], [5.553, 5.444, 21.265], [3.442, 5.843, 12.184], [3.215, 7.694, 14.073], [6.867, 4.701, 18.834], [7.954, 7.195, 23.274], [2.702, 0.197, 23.272], [3.026, 5.448, 21.46], [5.52, 2.162, 17.725], [0.262, 7.199, 23.22], [4.099, 3.632, 19.607], [5.512, 3.697, 23.223], [0.304, 8.945, 21.262], [2.703, 3.697, 23.275], [1.554, 5.447, 22.847], [7.954, 0.196, 23.272], [6.807, 8.946, 22.849], [9.951, 5.627, 17.428], [1.555, 1.945, 22.848], [9.303, 7.101, 19.545], [0.303, 5.448, 21.261], [0.548, 3.853, 14.93], [3.24, 9.434, 15.489], [4.471, 8.036, 16.518], [3.026, 1.948, 21.459], [8.277, 8.946, 21.458], [8.274, 5.448, 21.458], [4.99, 5.292, 19.096], [5.892, 6.284, 14.575], [7.021, 7.755, 18.476], [4.722, 5.192, 17.132], [7.953, 3.698, 23.275], [5.553, 1.939, 21.266], [4.001, 6.323, 15.521], [0.302, 1.938, 21.264], [8.125, 6.046, 18.137], [9.39, 0.465, 19.63], [6.805, 1.945, 22.85], [8.657, 9.182, 18.824], [3.628, 1.59, 18.375], [5.486, 8.978, 19.135], [1.876, 4.106, 16.294], [5.093, 3.258, 16.088], [4.14, 3.698, 21.752], [0.154, 2.046, 18.994], [2.703, 7.196, 23.273], [5.554, 8.945, 21.265], [4.209, 10.474, 19.647], [9.391, 0.198, 21.746], [6.806, 5.447, 22.85], [3.026, 8.947, 21.458], [0.262, 3.699, 23.217], [4.141, 7.199, 21.749], [5.513, 0.198, 23.221], [0.262, 0.197, 23.22], [4.444, 7.247, 19.614], [10.116, 10.294, 16.274], [1.328, 3.775, 18.306], [9.391, 7.198, 21.746], [9.102, 2.96, 14.319], [8.154, 6.932, 11.996], [2.421, 8.234, 11.554], [3.109, 0.481, 14.125], [6.999, 3.993, 15.575], [1.99, 8.988, 19.046], [8.315, 9.611, 16.885], [6.782, 8.523, 15.555], [3.574, 4.34, 14.962], [0.002, 6.754, 15.172], [1.616, 4.155, 12.924], [6.05, 6.3, 11.503], [3.414, 10.373, 17.234], [5.101, 3.805, 11.755], [7.069, 2.091, 19.35], [0.011, 9.214, 18.001], [1.728, 0.477, 12.258]]}, "run_times": ["melt and quench of 2 cells with the learned potential PET-MAD, 64 runs (161 atoms): 1,942 to 5,912 s each on 4 vCPUs (AMD EPYC, Intel Xeon).", "r²SCAN relaxation, 128 runs (161 atoms): 113 to 760 s each on 16 vCPUs (AMD EPYC, Intel Xeon).", "HSE06 single point, 4 runs (161 atoms): 579 to 783 s each on 16 vCPUs (AMD EPYC, Intel Xeon)."]}